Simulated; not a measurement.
{"formula": "SrZn6", "space_group": "Pnma", "property": "Bader charges", "method": {"name": "r²SCAN, with Bader's analysis of the density", "program": "our DFT code", "known_error": "In our tests on over 100 crystals, our DFT code's and VASP's mean charges of an element differed by 0.01 e in the median, and by about 0.3 e at most, in perchlorates, where our DFT code's match a calculation with all the electrons."}, "notes": ["Sites are numbered by element in the order of the structure's list, and are given only where an element's atoms differ by 0.05 e or more.", "A Bader charge is not an oxidation state: in a salt it's usually smaller, and in an alloy it also counts how the atoms share the space.", "Our own script averages the atoms' charges, and gives any maximum of the density on a bond between two like atoms of a non-metal or metalloid to those atoms.", "Electrons between the atoms, as in an electride, count as an atom's unless the density has a maximum there."], "values": {"mean_charges_e": {"Sr": 1.29, "Zn": -0.22}, "charges_of_unlike_sites_e": {"Zn1": -0.27, "Zn2": -0.25, "Zn3": -0.1, "Zn4": -0.28, "Zn5": -0.19}, "mean_basin_volumes_Å3": {"Sr": 17.6, "Zn": 17.3}}, "structure": {"cell": {"a": 8.585, "b": 5.253, "c": 10.763}, "sites": [["Sr", "4c", 0.2373, 0.25, 0.0595], ["Zn", "4c", 0.0819, 0.25, 0.5203], ["Zn", "4c", 0.1875, 0.25, 0.7506], ["Zn", "4c", 0.3632, 0.25, 0.361], ["Zn", "4c", 0.4395, 0.25, 0.5986], ["Zn", "8d", 0.0674, 0.0108, 0.3108]], "relaxed_in": "r²SCAN", "starting_structure": "a calculated one from the Alexandria database"}, "ground_state": {"method": "r²SCAN", "program": "our DFT code", "energy_above_hull_meV_per_atom": 66, "magnetic_order": "none"}, "run_times": {"this_property": ["Our DFT code, r²SCAN single point with Bader charges (28 atoms, 200 k-points): 46 s on 16 vCPUs (Intel Xeon)."]}}